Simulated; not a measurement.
{"formula": "LaPd2Sn2", "space_group": "P4/nmm", "property": "orbital make-up of the electronic states", "method": {"name": "r²SCAN, with Löwdin's projections of the states", "program": "our DFT code", "known_error": "In our tests on 61 crystals, our DFT code and VASP agreed within 0.05 eV on a centre and 1 point on a share nine times in ten, but another choice of orbitals often changes a share by 10 to 60% of itself, and typically moves a centre by 0.1 eV, or by 0.3 for an early metal's d and 0.7 for a metal's p."}, "notes": ["Our DFT code projects the states on free atoms' orbitals, made orthogonal by Löwdin's method, and our own script averages over energy, so counts and shares are approximate.", "A shell's centre is the mean energy of the middle 80% of its filled states, over all its element's atoms, and its marks are the means around their 10% and 90% points. Its count includes its share of the bonds, so a formally empty shell has one too.", "Energies are from the Fermi level, and states are counted down to −12 eV, or −17 for La 5d, Sn 5s and Sn 5p. A shell may have gaps between its marks, so its centre is a mean and needn't be a level. Weight in a distant band can pull a mark far out, and the centre too.", "Densities of states are of both spins, and are converged to about 5%, except beside narrow peaks and in dips. Those at the Fermi level are averaged over about 0.1 eV, so beside a steep edge they take in its tail.", "The rest of the states lies in shells that aren't named, such as most elements' outer s, or in no orbital, as between the atoms. Most metals' empty p shells aren't projected on, so their neighbours' counts and shares take in part of that weight.", "The d shell of La is wide enough to take in part of the neighbours' states, so its weight in the filled states and at the Fermi level can be too high.", "The f shell of La is empty in the free atom, so its count is mixed in from other states, and its weight in the filled states and at the Fermi level depends much on the projection.", "These states are calculated without spin–orbit coupling, which would split Sn 5p."], "caution": "The crystal's structure or ground state is in some doubt; see the notes after the results.", "structure": {"origin_choice": 2, "cell": {"a": 4.626, "c": 10.638}, "sites": [["La", "2c", 0.25, 0.25, 0.244], ["Pd", "2a", 0.75, 0.25, 0], ["Pd", "2c", 0.25, 0.25, 0.6289], ["Sn", "2b", 0.75, 0.25, 0.5], ["Sn", "2c", 0.25, 0.25, 0.875]], "relaxed_in": "r²SCAN", "starting_structure": "a calculated one from the Open Quantum Materials Database"}, "values": {"filled_shells": {"La 5d": {"electrons_per_atom": 2.0, "centre_eV": -2.14, "lower_mark_eV": -6.6, "upper_mark_eV": -0.2}, "La 4f": {"electrons_per_atom": 0.1, "centre_eV": -1.69, "lower_mark_eV": -4.6, "upper_mark_eV": -0.2}, "Pd 4d": {"electrons_per_atom": 9.3, "centre_eV": -3.36, "lower_mark_eV": -4.6, "upper_mark_eV": -2.0}, "Sn 5s": {"electrons_per_atom": 1.4, "centre_eV": -7.67, "lower_mark_eV": -9.3, "upper_mark_eV": -2.5}, "Sn 5p": {"electrons_per_atom": 2.7, "centre_eV": -2.84, "lower_mark_eV": -5.4, "upper_mark_eV": -0.5}}, "states_at_the_fermi_level_per_eV_per_atom": 0.53, "mean_states_per_eV_per_atom_in_ranges_from_the_fermi_level": {"−1.5 to 0 eV": 0.58, "−0.3 to 0 eV": 0.55, "0 to 0.3 eV": 0.48, "0 to 1.5 eV": 0.42}, "shares_at_the_fermi_level_percent": {"Sn 5p": 35, "La 5d": 32, "Pd 4d": 20, "Sn 5s": 4, "La 4f": 4, "the rest": 6}, "states_at_the_fermi_level_per_eV_per_atom_of_its_element": {"La 5d": 0.84, "La 4f": 0.1, "Pd 4d": 0.26, "Sn 5s": 0.054, "Sn 5p": 0.46}}, "ground_state": {"method": "r²SCAN", "program": "our DFT code", "energy_above_hull_meV_per_atom": 0, "magnetic_order": "none"}, "notes_on_the_results": {"notes": ["Within 1.5 eV of the Fermi level the density of states, per eV and atom and averaged over about 0.1 eV, is highest (0.79) at −0.85 eV. Within 1.5 eV of the Fermi level it is lowest (0.31) at +1.20 eV.", "The remaining notes are on the crystal's structure and ground state.", "Learned potentials relaxed some other structures of this formula and put them higher, and DFT didn't calculate them, so one may still be lower."]}, "run_times": {"this_property": ["Our DFT code, r²SCAN single point with density of states (10 atoms, 256 k-points, 1,372-point k-mesh for the density of states): 26 s on 16 vCPUs (AMD EPYC)."]}}